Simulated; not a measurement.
{"formula": "La2Zn17", "space_group": "R-3m", "property": "surface energy and work function", "of": {"face": "(1 1 -2 0)", "terminations": ["half a plane of Zn, with Zn at 0.61 Å beneath it as cut", "half a plane of Zn, with La2Zn5 at 1.30 Å beneath it as cut"]}, "method": {"name": "r²SCAN on a slab", "program": "dft", "known_error": "In our r²SCAN tests, work functions were 0.2 eV too low on average and up to 0.7 (37 faces of 16 crystals), and five elements' mean surface energies within 21% of measurement; compounds' are untested."}, "notes": ["The surface stress is rough: in our test on one face of a metal, it went from 0.8 to 1.9 N/m with the mesh and the thickness.", "The cut leaves half of one plane on each side, and a face that ends in a whole plane can have very different values.", "The cut breaks 35.0 Zn–Zn (2.58 to 2.90 Å) and 20.4 La–Zn (3.23 to 3.44 Å) bonds per nm², for the two new faces together.", "The slab's two sides differ, so its energy and stress are their means, and any pair of numbers is in the order of the terminations.", "The slab is bare and stoichiometric. A learned potential (PET-OMat) chose its cut and starting positions, from which r²SCAN relaxed it, with its middle held. A reconstruction may have been missed, and no other thickness was tried."], "caution": "Some of these results are doubtful; see the notes after them.", "structure": {"cell": {"a": 9.018, "c": 13.173}, "sites": [["La", "6c", 0, 0, 0.3369], ["Zn", "6c", 0, 0, 0.0978], ["Zn", "9d", 0.5, 0, 0.5], ["Zn", "18f", 0.2886, 0, 0], ["Zn", "18h", 0.1642, 0.8358, 0.4886]], "relaxed_in": "r²SCAN", "starting_structure": "a measured one from the Crystallography Open Database", "slab": {"atoms": 57, "thickness_A": 13.5, "surface_cell": {"a": 6.81, "b": 10.21, "gamma": 80.5}}}, "values": {"mean_surface_energy_J_per_m2": 1.21, "work_function_eV": [4.26, 3.63], "mean_tensile_surface_stress_averaged_over_directions_N_per_m": 1.0, "outer_atoms_move_out_from_slab_middle_A": [{"Zn": -0.3}, {"Zn": -0.38}]}, "ground_state": {"method": "r²SCAN", "program": "dft", "energy_above_hull_meV_per_atom": 0, "magnetic_order": "none"}, "notes_on_the_results": {"notes": ["Relaxing forms new Zn–Zn bonds of 2.70 Å in place of severed ones.", "It moves Zn atoms by up to 1.2 Å, so the values are of a face that has rearranged, and may no longer end as it was cut.", "Another cut of this face gives 1.18 J/m², as the mean of its two sides."]}, "run_times": {"this_property": ["The learned potential PET-OMat, first guess at the structure, which DFT may not use (19 atoms): 10 s on 4 vCPUs (AMD EPYC).", "The learned potential PET-OMat, screening and relaxations of candidate slabs, 4 runs (at most 112 atoms): from 48 s (1 face) to 4.6 min (12 faces) on 16 vCPUs (AMD EPYC), summing to 8.4 min.", "r²SCAN relaxation in a fixed cell, 6 runs (cell with vacuum): from 67 s (38 atoms, 36 k-points, 5 steps) to 3.4 min (57 atoms, 24 k-points, 7 steps) on 16 vCPUs (AMD EPYC), summing to 13 min.", "r²SCAN single point, 10 runs: from 40 s (19 atoms, 640 k-points) to 3.0 min (57 atoms, 48 k-points, cell with vacuum) on 16 vCPUs, summing to 17 min.", "Together these used 10 vCPU-hours.", "These runs were for 6 cuts of its faces together."]}}